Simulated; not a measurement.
{"formula": "PdSnF6", "space_group": "P-31c", "property": "Mössbauer parameters", "of": {"nucleus": "119Sn"}, "method": {"name": "r²SCAN", "program": "dft", "known_error": "In our tests its isomer shifts missed 27 measured ones by 0.12 mm/s on average, and its splittings were typically a quarter off, and too large for tin(II)."}, "notes": ["The parameters are for atoms at rest. Velocities are for the γ ray of 23.87 keV. The splitting has the sign of eQVzz, for the excited level's tabulated quadrupole moment Q of −132 mb (Stone, IAEA, INDC(NDS)-0833, 2021).", "The hyperfine field rests on the calculated magnetic order, leaves out its orbital and dipolar parts, and isn't given as a value. At Sb in Pd₂MnSb it was 15% too large (Phys. Rev. C 13, OSTI 7362589).", "The isomer shift is against CaSnO₃ or SnO₂, from the density at the nucleus by a straight line that is fitted to the measured shifts of 27 sites. How well it ranks similar crystals hasn't been tested.", "Spin–orbit coupling is left out, which can move the gradients at and beside Sn. In our tests it moved some heavy elements' by next to nothing, and Bi's in Bi₂Se₃ by over half.", "The gradients are those of the magnetic state, whose order, uneven filling of the orbitals or slight distortion can give a site a gradient or an asymmetry that the structure's symmetry forbids.", "The remaining notes are on the crystal's structure and ground state.", "r²SCAN can choose the wrong magnetic order, or give one to a crystal that really has none."], "caution": "The crystal's structure or ground state is in some doubt; see the notes after the results.", "structure": {"cell": {"a": 5.083, "c": 9.83}, "sites": [["Pd", "2c", "1/3", "2/3", 0.25], ["Sn", "2b", 0, 0, 0], ["F", "12i", -0.0005, 0.3159, 0.1173]], "relaxed_in": "r²SCAN", "starting_structure": "a calculated one from the Alexandria database"}, "values": {"sites": {"Sn": {"isomer_shift_mm_per_s": -0.27, "quadrupole_splitting_mm_per_s": 0.12, "Vzz_1e21_V_per_m2": -1.44, "asymmetry": 0, "Vzz_axis": "along c", "contact_hyperfine_field_T": null}}}, "ground_state": {"method": "r²SCAN", "program": "dft", "energy_above_hull_meV_per_atom": 6, "magnetic_order": "antiferromagnetic"}, "notes_on_the_results": {"notes": ["At Sn the calculation gives a contact hyperfine field of zero.", "By Löwdin's projections, Sn's valence shell holds 0.72 s and 1.20 p electrons, of which the p orbital along the axis of Vzz holds 0.41 electrons, and the two across it 0.40 each on average. These counts move charge from anions to cations, so they compare only between sites with like neighbours, and to about 0.03 electron. In our tests an imbalance of under 0.2 electron followed the gradient poorly. In a few test crystals an s electron was worth about +3.6 mm/s of shift, and a p electron −0.4.", "The remaining notes are on the crystal's structure and ground state.", "The crystal lies 6 meV per atom above another structure of this formula, one built by analogy with a form of NiSnF₆, in space group R-3.", "Without a U, the gap in r²SCAN of a compound with moments on an open d shell can be several times too narrow."]}, "run_times": {"this_property": ["r²SCAN single point with electric field gradients (16 atoms, 256 k-points, spin-polarised): 24 s on 16 vCPUs (AMD EPYC).", "r²SCAN single point (16 atoms, 256 k-points, spin-polarised): 51 s on 16 vCPUs (AMD EPYC).", "Together these used 20 vCPU-minutes."]}}